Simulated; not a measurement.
{"formula": "Ga2AlSb3", "space_group": "I-4m2", "property": "point defect", "of": {"defect": "O on Sb's site", "site": ["Sb", "4f", 0, 0.5, 0.584]}, "method": {"name": "HSE06 supercell at one k-point, with the atoms held where r²SCAN+rVV10 left them after a search in PBEsol, and corrected for its size", "program": "VASP 6.6.1, with our DFT code for the band gap and the permittivities, our DFT code for the step to the valence-band top, and pydefect 0.10.1 for the correction", "known_error": "Twenty donors' levels were 0.13 eV from measured ones on average, but the eight deeper than 0.1 eV were 0.3 off and the worst 1.2. Any check of this hybrid's levels against measurement, here or in the notes, used r²SCAN's step from the supercell's highest filled level to the valence-band top. None was repeated with the hybrid's own step, which is used here. That step is calculated in our DFT code, and is taken to be the same in VASP."}, "notes": ["Charges from +1 to −3 were calculated, in a supercell of 54 atoms whose images lie 13.0 Å apart. There, at one mean-value k-point, away from Γ, VASP relaxed 20 defect structures with PBEsol, and then, with r²SCAN+rVV10, the best at each charge that the defect held. A relaxation stops, often at its first step in the second functional, once it is predicted to gain under 4 meV more in the first or 8 meV in the second, and that gain is counted. One that runs out of steps may have up to 50 meV left. The size correction (after Kumagai and Oba) uses a static permittivity of 14.3 to 14.4 by axis. Of two sites it is on the one that is lowest at a charge of +1, by 1.77 eV in PBEsol. Its other charges were started only there, and on another site its levels may differ.", "Only the nearest neighbours are listed, so longer bonds may be left out.", "The remaining notes are on the crystal's structure and ground state.", "Without spin–orbit coupling, a narrow gap in r²SCAN+rVV10 of a compound of Sb, Te, Hg or Tl can be too wide as well as too narrow.", "With spin–orbit coupling a gap in r²SCAN+rVV10 is usually too narrow, so it needn't be nearer the real one than the gap without."], "caution": "Some of these results are doubtful; see the notes after them.", "values": {"host_band_gap_eV": 1.18, "stable_charges": [1, -1, -2], "further_charges_may_be_stable": true, "transition_levels": [{"charges": "+1/-1", "above_valence_band_eV": 0.66, "below_conduction_band_eV": 0.52}, {"charges": "-1/-2", "above_valence_band_eV": 1.07, "below_conduction_band_eV": 0.11}]}, "structure": {"cell": {"a": 4.329, "c": 18.37}, "sites": [["Ga", "4e", 0, 0, 0.3328], ["Al", "2a", 0, 0, 0], ["Sb", "2c", 0, 0.5, 0.25], ["Sb", "4f", 0, 0.5, 0.584]], "relaxed_in": "r²SCAN+rVV10", "starting_structure": "a guess, made by putting other elements into another crystal's structure, and relaxing or resizing it with learned potentials"}, "ground_state": {"method": "r²SCAN+rVV10", "program": "our DFT code", "energy_above_hull_meV_per_atom": 3, "magnetic_order": "none"}, "notes_on_the_results": {"notes": ["VASP then ran HSE06 on five of the defect's structures and on the perfect cell, with the atoms held. Those are the states that were stable in r²SCAN or might become so, and the hybrid hasn't tested any other charge. The valence-band top is the perfect cell's highest level, moved by HSE06's own step from its k-point to the true top, and the gap of 1.2 eV is HSE06's by our DFT code. These values leave out spin–orbit coupling, which narrows the ground state's gap by 0.21 eV. The step from the perfect cell's highest filled level to the valence-band top is 0.18 eV, by two HSE06 runs in our DFT code on r²SCAN+rVV10's structures: the perfect supercell at its one k-point, and the crystal's own cell on a k-mesh. Having only one k-point shifts that level, usually downwards through the exact exchange, and counting the step from it cancels that error.", "As the Fermi level rises through the gap, the defect's charge goes from +1 to −1, then −2. (+1/−1) lies 0.66 eV above the valence-band top and 0.52 eV below the conduction-band bottom. It takes more than one electron at once, but there the charge 0 lies 0.02 eV higher, so near that a negative U isn't shown. (−1/−2) lies 1.07 eV above the valence-band top and 0.11 eV below the conduction-band bottom.", "Counting from the valence-band top, the study from r²SCAN+rVV10's energies, in the same gap, has (+1/0) at 0.44 eV; (0/−1) at 0.50 eV; (−1/−2) at 0.88 eV; (−2/−3) at 1.07 eV.", "At a charge of +1, it has 2 Al at 1.75 Å, where Sb had 2 Ga at 2.65 Å and 2 Al at 2.66 Å (of which 2 Ga are now 3.72 to 3.79 Å away), and lies 0.9 Å off the site. At a charge of −1, it has 2 Al at 1.76 Å and 1 Ga at 2.69 Å, where Sb had 2 Ga at 2.65 Å and 2 Al at 2.66 Å (of which 1 Ga is now 3.57 Å away), and lies 1.0 Å off the site, and one Ga atom has moved 0.7 Å towards the defect's site. At a charge of −2, with one unpaired electron and 46% of the atoms' spin on two Ga, it has 2 Al at 1.75 Å and 1 Ga at 2.80 Å, where Sb had 2 Ga at 2.65 Å and 2 Al at 2.66 Å (of which 1 Ga is now 3.15 Å away), and lies 1.2 Å off the site, and one Ga atom has moved 1.0 Å towards the defect's site.", "That near the conduction-band bottom, and at so high a charge, (−1/−2) may not lie in the gap at all, given the error of the correction for the cell's size."]}, "run_times": {"this_property": ["Our DFT code, r²SCAN single point, 2 runs (6 atoms): 6 s (64 k-points) and 9 s (243 k-points) on 4 vCPUs (AMD EPYC).", "Our DFT code, r²SCAN single point with band energies, 3 runs (6 atoms, 147 k-points): from 7 s (bands at 4 k-points) to 14 s (bands at 92 k-points) on 4 vCPUs (AMD EPYC), summing to 29 s.", "Our DFT code, HSE06 single point with band energies (6 atoms, 147 k-points, bands at 3 k-points): 72 s on 16 vCPUs (AMD EPYC).", "Our DFT code, r²SCAN DFPT Γ-point phonons, permittivity and Born charges with their ground state (6 atoms, 147 k-points, 1,176-point k-mesh for the density and further k-points of its own for the field's response): 53 s on 16 vCPUs (AMD EPYC).", "pydefect, finite-size charge corrections, 25 runs: 2 to 3 s each on 4 vCPUs, summing to 51 s.", "Our DFT code, HSE06 single point of the perfect supercell for the step to the valence-band top (54 atoms, 1 k-point): 15 s on 16 vCPUs (Intel Xeon).", "Our DFT code, HSE06 single point with band edges for the step to the valence-band top (6 atoms, 108 k-points): 19 s on 16 vCPUs (Intel Xeon).", "Its runs, timed or not, include those on the perfect crystal, and the semilocal search for the defect's structures."]}}